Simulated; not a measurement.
{"formula": "KHC2O4", "space_group": "P2_1/c", "property": "surface energy and band edges", "of": {"face": "(1 0 -2)", "termination": "K, with HCO3 at 0.37 Å beneath it as cut"}, "method": {"name": "r²SCAN+rVV10 on a slab, with HSE06 for the band edges that are marked so", "program": "dft", "known_error": "In our tests on ten faces, ionisation energies were on average 0.4 eV off in HSE06 and 0.8 in r²SCAN, and up to 1.1 and 1.7 too low (MgO), and seven faces' affinities 0.3 and 0.4 eV off on average, and up to 0.9 and 1.2; the surface energy is untested."}, "notes": ["The band edges are the crystal's own, and leave out the face's states in the gap.", "The slab is bare and stoichiometric. A learned potential (PET-OMat) chose its cut and starting positions, from which r²SCAN+rVV10 relaxed it, with its middle held. A reconstruction may have been missed.", "The remaining notes are on the crystal's structure and ground state.", "The gap in r²SCAN+rVV10 is typically 20 to 30% too narrow, by our tests."], "values": {"surface_energy_J_per_m2": 0.19, "ionisation_energy_eV": 6.21, "electron_affinity_eV": 2.86, "ionisation_energy_hse06_eV": 7.06, "electron_affinity_hse06_eV": 2.39, "gap_at_face_eV": 3.19, "filled_surface_states_above_valence_top_eV": 0.15, "tensile_surface_stress_averaged_over_directions_N_per_m": -0.1, "outer_atoms_move_out_from_slab_middle_A": {"K": -0.37}}, "structure": {"cell": {"a": 4.243, "b": 12.938, "c": 7.086, "beta": 98.37}, "sites": [["K", "4e", 0.2145, 0.0666, 0.2623], ["H", "4e", 0.1411, 0.7243, 0.9818], ["C", "4e", 0.3052, 0.155, 0.7189], ["C", "4e", 0.4125, 0.6748, 0.6198], ["O", "4e", 0.1359, 0.2326, 0.6657], ["O", "4e", 0.2709, 0.6025, 0.5348], ["O", "4e", 0.2713, 0.0652, 0.6572], ["O", "4e", 0.3437, 0.7277, 0.0864]], "relaxed_in": "r²SCAN+rVV10", "starting_structure": "a calculated one from the Materials Project", "slab": {"atoms": 192, "thickness_A": 17.4, "surface_cell": {"a": 10.23, "b": 12.94, "gamma": 90.0}}}, "ground_state": {"method": "r²SCAN+rVV10", "program": "dft", "energy_above_hull_meV_per_atom": 82, "magnetic_order": "none"}, "notes_on_the_results": {"notes": ["The cut breaks 9.1 K–O (2.77 to 3.28 Å) bonds per nm², besides 3.0 K–O (3.44 Å) contacts, for the two new faces together.", "Another cut of this face gives 0.24 J/m²."]}, "run_times": {"this_property": ["The learned potential PET-OMat, first guess at the structure, which DFT may not use (32 atoms): 15 s on 4 vCPUs (AMD EPYC).", "The learned potential PET-OMat, screening and relaxations of candidate slabs, 4 runs: from 2.0 min (at most 128 atoms, 1 face) to 37 min (at most 128 atoms, 15 faces) on 16 vCPUs (AMD EPYC), summing to 54 min.", "r²SCAN+rVV10 relaxation in a fixed cell, 8 runs (cell with vacuum): from 16 s (32 atoms, 12 k-points, 8 steps) to 2.3 min (192 atoms, 4 k-points, 7 steps) on 16 vCPUs (AMD EPYC), summing to 10 min.", "r²SCAN+rVV10 single point, 14 runs: from 5 s (32 atoms, 36 k-points) to 66 s (192 atoms, 4 k-points, cell with vacuum) on 16 vCPUs, summing to 7.0 min.", "r²SCAN+rVV10 single point (32 atoms, 6 k-points, cell with vacuum): 16 s on 4 vCPUs (AMD EPYC).", "r²SCAN+rVV10 single point with band energies, 4 runs (cell with vacuum): from 32 s (64 atoms, 15 k-points, bands at 35 k-points) to 3.5 min (192 atoms, 4 k-points, bands at 14 k-points) on 16 vCPUs (AMD EPYC), summing to 8.5 min.", "r²SCAN+rVV10 single point with band energies, 2 runs (32 atoms, bands at 1 k-point): 12 s (18 k-points) and 12 s (20 k-points) on 4 vCPUs (AMD EPYC).", "HSE06 single point with band energies (32 atoms, 18 k-points, bands at 2 k-points): 17 s on 16 vCPUs (AMD EPYC).", "HSE06 single point, 4 runs (cell with vacuum): from 19 s (32 atoms, 6 k-points) to 2.1 min (128 atoms, 2 k-points) on 16 vCPUs (AMD EPYC), summing to 6.0 min.", "Together these used 23 vCPU-hours.", "These runs were for 4 cuts of its faces together."]}}